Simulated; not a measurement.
{"material": "RuO₂ on Ge(110)", "family": "metallic compounds on silicon and germanium", "design": {"semiconductor": "Ge", "face": "(110)", "contact": "RuO2"}, "name": "RuO₂ on Ge(110)", "semiconductor": "Ge", "semiconductor_face": "(110)", "contact": "RuO2", "contact_structure": "rutile type", "contact_space_group": "P4_2/mnm", "spin": "none, so any magnetic order is left out", "terminating_element": null, "segregated_element": null, "method": "Periodic cells of alternating semiconductor and contact, each with two interfaces and its own orientation of the contact, which takes the strain. The learned potential PET-MAD chose each cell's endings and arrangement. Our DFT code then relaxed all but the semiconductor's middle in r²SCAN (PAW, 480 eV). A barrier joins r²SCAN's Fermi level to the bulk's HSE06 band edges through the electrostatic potential in that middle, with spin–orbit coupling in the valence edge. It and the interface energy are means of the cell's two interfaces. The interface energy is against the bulk semiconductor and the strained contact, whose strain energy is the learned potential's, at the chemical potentials given, which are in the middle of any range that is left free, and against the pure element for any added atoms. That with no reservoir has each cell at the potentials that favour it least, of those that the two crystals allow. A relaxation has settled once its forces are under 0.12 eV/Å and the next step promises under 0.03 eV, or once they are under 0.35 eV/Å and two steps have gained under 0.03 eV.", "check_against_measurements": {"summary": "This method failed its comparison with measurements on such contacts. Against published barriers of 12 compound contacts on Si and Ge, half of them sputtered nitrides and most with one reading, it was 0.30 eV off (root mean square). The difference between two contacts was 0.36 eV off, which is worse than the 0.26 eV of predicting none, and had the right sign in only 7 of 18 pairs that differ by 0.2 eV or more. Three of the nitrides, including the worst miss, had an amorphous layer at the interface, which the calculation lacks, but it fails without them too. SiGe and interface energies are unchecked. So these values are this method's, and aren't known to be a real contact's.", "properties": {}}, "known_limit": "In the comparison with measurements, six of the seven contacts on Ge whose electron barriers were calculated under 0.35 eV measure 0.49 to 0.60 eV. So a low calculated electron barrier on Ge, or a high one for holes, is probably not a real contact's.", "notes": ["every interface is clean and at 0 K; the search lets the outer 3 to 4 Å of each crystal mix, which for a reactive metal can take up most or all of the contact, as that may be only 11 Å thick", "the search is short and can miss the lowest arrangement, and the barriers have no image lowering or band bending", "the k-mesh is shifted to leave out the zone's centre, so states at a band's very edge aren't sampled; a negative barrier means that the Fermi level lies in the band, and its size is rough", "VASP supplied the band edges' small steps from the k-mesh to the true extrema, and the spin–orbit shift"], "caution": "Some of these results are doubtful; see the notes after them.", "electron_barrier_eV": 0.57, "hole_barrier_eV": 0.08, "hse06_band_gap_eV": 0.65, "interface_energy_J_per_m2": -1.92, "interface_energy_with_no_reservoir_J_per_m2": -0.4, "values_are": "means over the cells", "cells_without_a_result": 0, "barrier_standard_error_eV": 0.15, "barrier_standard_error_is": "from the difference between a cell's two interfaces", "chemical_potentials_against_the_elements_eV": {"Ge": 0.0, "Ru": -1.77, "O": -0.89}, "cells": [{"contact_face": "(100)", "contact_strains_percent": [5.5, 3.5], "area_angstrom2": 45.6, "formula": "Ge51O52Ru21", "electron_barrier_eV": 0.7, "hole_barrier_eV": -0.05, "interface_energy_J_per_m2": -2.01, "rough_electron_barriers_at_the_semiconductors_upper_and_lower_faces_from_the_field_in_its_middle_eV": [0.56, 0.84], "k_mesh": [6, 4, 1], "largest_force_eV_per_angstrom": 0.069, "relaxation_settled": true, "thickest_mixed_layer_angstrom": 1.8, "contact_atoms": 73, "contact_atoms_over_3.6_angstrom_from_the_semiconductors": 43, "structure_from_the_learned_potential": {"lattice_angstrom": [[0.0, 5.676, 0.0], [-8.027, 0.0, 0.0], [-1.306, 2.333, 42.048]], "species": ["O", "O", "O", "O", "O", "O", "Ru", "Ru", "Ru", "O", "O", "O", "O", "Ge", "O", "Ge", "Ge", "O", "O", "O", "Ge", "Ge", "Ge", "Ge", "Ge", "Ge", "Ge", "Ge", "Ge", "Ge", "Ge", "Ge", "Ge", "Ge", "Ge", "Ge", "Ge", "Ge", "Ge", "Ge", "Ge", "Ge", "Ge", "Ge", "Ge", "Ge", "Ge", "Ge", "Ge", "Ge", "Ge", "Ge", "Ge", "Ge", "Ge", "Ge", "Ge", "Ge", "Ge", "Ge", "Ge", "Ge", "Ge", "Ge", "O", "O", "Ge", "Ge", "Ge", "Ge", "O", "O", "O", "O", "O", "O", "Ru", "Ru", "Ru", "O", "O", "O", "O", "O", "O", "Ru", "Ru", "Ru", "O", "O", "O", "O", "O", "O", "Ru", "Ru", "Ru", "O", "O", "O", "O", "O", "O", "Ru", "Ru", "Ru", "O", "O", "O", "O", "O", "O", "Ru", "Ru", "Ru", "O", "O", "O", "O", "O", "O", "Ru", "Ru", "Ru"], "cartesian_positions_angstrom": [[-0.345, 3.388, -15.926], [-3.047, 1.507, -15.893], [-5.688, 5.316, -15.861], [-3.02, 4.369, -15.49], [-0.332, 0.551, -15.411], [-5.755, 2.454, -15.365], [-1.15, 4.555, -14.705], [-3.9, 2.708, -14.679], [-6.524, 0.769, -14.595], [-2.07, 2.942, -13.878], [-7.246, 4.614, -13.708], [-4.69, 1.031, -13.657], [-2.106, 0.055, -13.213], [-3.961, 5.138, -13.06], [-7.744, 1.903, -12.93], [-1.49, 1.67, -12.862], [-7.165, 3.543, -12.316], [-5.818, 2.903, -11.377], [-2.057, 2.242, -11.327], [-0.19, 4.372, -11.185], [-4.047, 5.571, -10.332], [-5.925, 1.528, -10.132], [-7.962, 5.668, -9.946], [-2.068, 1.233, -9.832], [-4.052, 4.309, -8.141], [-5.996, 2.813, -8.024], [-2.029, 2.872, -8.009], [-7.985, 4.233, -7.98], [-6.02, 1.419, -6.02], [-2.007, 1.419, -6.02], [-4.013, 0.0, -6.02], [0.0, 0.0, -6.02], [-4.013, 4.257, -4.013], [0.0, 4.257, -4.013], [-2.007, 2.838, -4.013], [-6.02, 2.838, -4.013], [-2.007, 1.419, -2.007], [-6.02, 1.419, -2.007], [0.0, 0.0, -2.007], [-4.013, 0.0, -2.007], [0.0, 4.257, 0.0], [-4.013, 4.257, 0.0], [-6.02, 2.838, 0.0], [-2.007, 2.838, 0.0], [-6.02, 1.419, 2.007], [-2.007, 1.419, 2.007], [-4.013, 0.0, 2.007], [0.0, 0.0, 2.007], [-4.013, 4.257, 4.013], [0.0, 4.257, 4.013], [-2.007, 2.838, 4.013], [-6.02, 2.838, 4.013], [-2.007, 1.419, 6.02], [-6.02, 1.419, 6.02], [0.0, 0.0, 6.02], [-4.013, 0.0, 6.02], [-4.017, 4.153, 7.966], [-1.929, 2.859, 8.005], [-6.087, 2.869, 8.033], [-8.019, 4.397, 8.141], [-4.135, 5.658, 9.845], [-2.117, 1.356, 9.93], [-6.05, 1.44, 10.051], [-0.069, -0.022, 10.445], [-0.468, 3.938, 11.224], [-2.737, 2.276, 11.363], [-3.801, 5.022, 12.17], [-1.886, 3.604, 12.23], [-5.408, 2.146, 12.444], [-7.883, 0.385, 12.914], [-4.801, 3.733, 13.057], [-4.349, 0.776, 13.304], [-1.542, 0.203, 13.372], [-6.933, 1.909, 13.417], [-1.554, 2.889, 13.808], [-7.071, 4.824, 13.907], [-2.467, 1.275, 14.75], [-5.271, 5.023, 14.79], [-7.87, 3.193, 14.846], [-3.372, 5.305, 15.517], [-0.71, 1.537, 15.631], [-6.058, 3.444, 15.659], [-3.374, 2.457, 15.971], [-6.015, 0.578, 16.022], [-0.702, 4.362, 16.039], [-5.168, 2.201, 16.874], [-2.529, 4.106, 16.842], [-7.872, 0.308, 16.884], [-1.67, 0.056, 17.71], [-7.01, 1.94, 17.716], [-4.328, 3.844, 17.701], [-4.327, 0.996, 18.138], [-1.672, 2.898, 18.127], [-7.009, 4.783, 18.136], [-2.51, 1.264, 18.977], [-7.866, 3.15, 18.973], [-5.183, 5.04, 18.98], [-3.36, 5.299, 19.823], [-0.686, 1.517, 19.816], [-6.036, 3.404, 19.815], [-3.359, 2.46, 20.249], [-0.684, 4.35, 20.245], [-6.033, 0.567, 20.247], [-5.186, 2.206, 21.088], [-2.511, 4.097, 21.089], [-7.862, 0.313, 21.084], [-1.658, 0.058, 21.928], [-7.012, 1.951, 21.924], [-4.338, 3.846, 21.926], [-4.336, 1.009, 22.363], [-1.663, 2.895, 22.359], [-7.014, 4.792, 22.355], [-2.506, 1.257, 23.2], [-7.862, 3.149, 23.193], [-5.186, 5.049, 23.196], [-3.358, 5.296, 24.038], [-0.676, 1.511, 24.04], [-6.041, 3.413, 24.03], [-3.354, 2.464, 24.47], [-0.674, 4.34, 24.479], [-6.038, 0.563, 24.485], [-5.197, 2.227, 25.3], [-2.504, 4.093, 25.311], [-7.865, 0.302, 25.329]]}, "structure_relaxed_in_r2scan": {"lattice_angstrom": [[0.0, 5.676, 0.0], [-8.027, 0.0, 0.0], [-1.309, 2.347, 41.97]], "species": ["O", "O", "O", "O", "O", "O", "Ru", "Ru", "Ru", "O", "O", "O", "O", "Ge", "O", "Ge", "Ge", "O", "O", "O", "Ge", "Ge", "Ge", "Ge", "Ge", "Ge", "Ge", "Ge", "Ge", "Ge", "Ge", "Ge", "Ge", "Ge", "Ge", "Ge", "Ge", "Ge", "Ge", "Ge", "Ge", "Ge", "Ge", "Ge", "Ge", "Ge", "Ge", "Ge", "Ge", "Ge", "Ge", "Ge", "Ge", "Ge", "Ge", "Ge", "Ge", "Ge", "Ge", "Ge", "Ge", "Ge", "Ge", "Ge", "O", "O", "Ge", "Ge", "Ge", "Ge", "O", "O", "O", "O", "O", "O", "Ru", "Ru", "Ru", "O", "O", "O", "O", "O", "O", "Ru", "Ru", "Ru", "O", "O", "O", "O", "O", "O", "Ru", "Ru", "Ru", "O", "O", "O", "O", "O", "O", "Ru", "Ru", "Ru", "O", "O", "O", "O", "O", "O", "Ru", "Ru", "Ru", "O", "O", "O", "O", "O", "O", "Ru", "Ru", "Ru"], "cartesian_positions_angstrom": [[-0.338, 3.369, -15.882], [-3.047, 1.484, -15.856], [-5.682, 5.291, -15.819], [-3.012, 4.354, -15.485], [-0.318, 0.532, -15.386], [-5.745, 2.44, -15.345], [-1.156, 4.541, -14.679], [-3.903, 2.705, -14.65], [-6.518, 0.75, -14.564], [-2.07, 2.924, -13.875], [-7.28, 4.616, -13.688], [-4.709, 1.013, -13.611], [-2.11, 0.046, -13.2], [-3.963, 5.124, -12.975], [-7.752, 1.902, -12.931], [-1.499, 1.662, -12.839], [-7.173, 3.528, -12.296], [-5.815, 2.89, -11.37], [-2.087, 2.251, -11.325], [-0.197, 4.35, -11.166], [-4.043, 5.596, -10.302], [-5.929, 1.519, -10.126], [-7.962, 5.676, -9.954], [-2.056, 1.241, -9.83], [-4.059, 4.3, -8.131], [-6.001, 2.808, -8.023], [-2.019, 2.878, -8.011], [-7.975, 4.241, -7.979], [-6.02, 1.419, -6.02], [-2.007, 1.419, -6.02], [-4.013, 0.0, -6.02], [0.0, 0.0, -6.02], [-4.013, 4.257, -4.013], [0.0, 4.257, -4.013], [-2.007, 2.838, -4.013], [-6.02, 2.838, -4.013], [-2.007, 1.419, -2.007], [-6.02, 1.419, -2.007], [0.0, 0.0, -2.007], [-4.013, 0.0, -2.007], [0.0, 4.257, 0.0], [-4.013, 4.257, 0.0], [-6.02, 2.838, 0.0], [-2.007, 2.838, 0.0], [-6.02, 1.419, 2.007], [-2.007, 1.419, 2.007], [-4.013, 0.0, 2.007], [0.0, 0.0, 2.007], [-4.013, 4.257, 4.013], [0.0, 4.257, 4.013], [-2.007, 2.838, 4.013], [-6.02, 2.838, 4.013], [-2.007, 1.419, 6.02], [-6.02, 1.419, 6.02], [0.0, 0.0, 6.02], [-4.013, 0.0, 6.02], [-4.009, 4.155, 7.956], [-1.92, 2.855, 8.013], [-6.084, 2.89, 8.005], [-8.021, 4.397, 8.139], [-4.146, 5.707, 9.795], [-2.115, 1.386, 9.967], [-6.085, 1.443, 9.996], [-0.097, -0.02, 10.426], [-0.531, 3.948, 11.186], [-2.745, 2.301, 11.388], [-3.843, 5.006, 12.113], [-1.912, 3.652, 12.259], [-5.419, 2.141, 12.419], [-7.852, 0.353, 12.894], [-4.805, 3.721, 13.055], [-4.367, 0.743, 13.254], [-1.506, 0.157, 13.4], [-6.929, 1.896, 13.416], [-1.544, 2.879, 13.807], [-7.063, 4.804, 13.942], [-2.455, 1.245, 14.748], [-5.26, 5.005, 14.791], [-7.868, 3.176, 14.85], [-3.362, 5.283, 15.516], [-0.708, 1.523, 15.636], [-6.059, 3.422, 15.662], [-3.379, 2.441, 15.941], [-6.017, 0.565, 16.004], [-0.703, 4.35, 16.024], [-5.158, 2.184, 16.847], [-2.515, 4.087, 16.831], [-7.858, 0.297, 16.873], [-1.661, 0.039, 17.711], [-6.997, 1.924, 17.722], [-4.318, 3.825, 17.701], [-4.319, 0.977, 18.096], [-1.661, 2.874, 18.092], [-6.995, 4.766, 18.103], [-2.512, 1.251, 18.961], [-7.865, 3.137, 18.961], [-5.182, 5.028, 18.964], [-3.365, 5.296, 19.819], [-0.691, 1.511, 19.815], [-6.04, 3.398, 19.816], [-3.363, 2.458, 20.209], [-0.69, 4.348, 20.206], [-6.036, 0.563, 20.208], [-5.184, 2.196, 21.063], [-2.508, 4.088, 21.066], [-7.861, 0.305, 21.06], [-1.653, 0.043, 21.92], [-7.005, 1.937, 21.915], [-4.332, 3.831, 21.919], [-4.329, 0.995, 22.315], [-1.654, 2.88, 22.313], [-7.006, 4.779, 22.309], [-2.504, 1.252, 23.169], [-7.861, 3.14, 23.159], [-5.184, 5.042, 23.162], [-3.364, 5.296, 24.023], [-0.682, 1.513, 24.025], [-6.051, 3.419, 24.018], [-3.361, 2.463, 24.419], [-0.686, 4.336, 24.427], [-6.045, 0.564, 24.429], [-5.204, 2.221, 25.261], [-2.512, 4.086, 25.275], [-7.871, 0.298, 25.29]]}}, {"contact_face": "(101)", "contact_strains_percent": [-1.0, -5.8], "area_angstrom2": 91.1, "formula": "Ge102O83Ru32", "electron_barrier_eV": 0.45, "hole_barrier_eV": 0.2, "interface_energy_J_per_m2": -1.83, "rough_electron_barriers_at_the_semiconductors_upper_and_lower_faces_from_the_field_in_its_middle_eV": [0.72, 0.17], "k_mesh": [4, 2, 1], "largest_force_eV_per_angstrom": 0.099, "relaxation_settled": true, "thickest_mixed_layer_angstrom": 3.0, "contact_atoms": 115, "contact_atoms_over_3.6_angstrom_from_the_semiconductors": 60, "structure_from_the_learned_potential": {"lattice_angstrom": [[4.013, 5.676, 0.0], [-12.04, 5.676, 0.0], [6.788, 0.548, 37.512]], "species": ["O", "O", "O", "O", "O", "O", "O", "O", "Ru", "Ru", "Ru", "Ru", "Ru", "Ru", "Ru", "Ru", "O", "O", "O", "O", "O", "O", "O", "O", "O", "O", "O", "O", "O", "O", "O", "O", "Ge", "Ge", "Ge", "Ge", "Ge", "Ge", "Ge", "Ge", "O", "Ge", "Ge", "Ge", "Ge", "Ge", "Ge", "Ge", "Ge", "Ge", "Ge", "Ge", "Ge", "Ge", "Ge", "Ge", "Ge", "Ge", "Ge", "Ge", "Ge", "Ge", "Ge", "Ge", "Ge", "Ge", "Ge", "Ge", "Ge", "Ge", "Ge", "Ge", "Ge", "Ge", "Ge", "Ge", "Ge", "Ge", "Ge", "Ge", "Ge", "Ge", "Ge", "Ge", "Ge", "Ge", "Ge", "Ge", "Ge", "Ge", "Ge", "Ge", "Ge", "Ge", "Ge", "Ge", "Ge", "Ge", "Ge", "Ge", "Ge", "Ge", "Ge", "Ge", "Ge", "Ge", "Ge", "Ge", "Ge", "Ge", "Ge", "Ge", "Ge", "Ge", "Ge", "Ge", "Ge", "Ge", "Ge", "Ge", "Ge", "Ge", "Ge", "O", "Ge", "Ge", "Ge", "Ge", "O", "O", "Ge", "Ge", "Ge", "Ge", "Ge", "Ge", "Ge", "Ge", "O", "O", "O", "O", "O", "O", "O", "O", "O", "O", "O", "O", "O", "O", "O", "Ru", "Ru", "Ru", "Ru", "Ru", "Ru", "Ru", "Ru", "O", "O", "O", "O", "O", "O", "O", "O", "O", "O", "O", "O", "O", "O", "O", "O", "Ru", "Ru", "Ru", "Ru", "Ru", "Ru", "Ru", "Ru", "O", "O", "O", "O", "O", "O", "O", "O", "O", "O", "O", "O", "O", "O", "O", "O", "Ru", "Ru", "Ru", "Ru", "Ru", "Ru", "Ru", "Ru", "O", "O", "O", "O", "O", "O", "O", "O"], "cartesian_positions_angstrom": [[-6.898, 5.767, -15.745], [-1.862, 7.19, -15.699], [-7.912, 10.0, -15.663], [-0.865, 2.872, -15.65], [-4.501, 6.996, -15.683], [-3.468, 2.786, -15.659], [-9.494, 5.579, -15.655], [1.493, 4.086, -15.595], [-8.202, 6.798, -14.891], [-2.15, 3.987, -14.879], [-5.231, 5.408, -14.909], [2.765, 5.324, -14.835], [-0.173, 6.908, -14.852], [-6.19, 9.681, -14.868], [-3.197, 8.213, -14.889], [0.792, 2.492, -14.77], [-6.867, 8.042, -14.077], [-5.886, 3.764, -14.068], [-3.502, 5.06, -14.048], [-0.812, 5.257, -13.985], [1.55, 6.578, -13.934], [-4.48, 9.304, -13.961], [0.07, 0.847, -13.836], [-9.55, 7.764, -13.87], [-5.312, 6.254, -13.027], [-7.852, 6.088, -12.958], [2.84, 4.57, -12.9], [-2.875, 7.44, -12.97], [-10.227, 4.777, -12.891], [-4.259, 2.068, -12.849], [0.666, 3.218, -12.778], [-1.942, 3.484, -12.776], [-3.646, 5.893, -12.46], [-2.521, 1.849, -12.404], [-11.757, 5.474, -12.364], [-0.464, 4.516, -12.383], [-6.66, 7.385, -12.382], [-8.461, 4.52, -12.316], [-5.72, 3.058, -12.298], [-9.559, 8.544, -12.243], [-7.86, 8.538, -11.61], [-9.976, 7.279, -10.067], [-2.116, 1.251, -10.052], [-5.99, 6.992, -10.048], [-0.165, 5.602, -10.053], [0.075, 0.226, -9.991], [-3.866, 5.813, -9.974], [-1.935, 7.314, -9.996], [-8.09, 5.637, -9.933], [-7.988, 9.976, -8.077], [-2.052, 2.782, -8.075], [-6.042, 8.473, -8.064], [-3.982, 4.269, -8.046], [-0.032, 4.194, -8.042], [2.053, 2.892, -8.015], [-8.062, 4.211, -7.986], [-5.995, 2.896, -7.952], [-6.02, 7.095, -6.02], [-2.007, 7.095, -6.02], [-10.033, 7.095, -6.02], [-2.007, 1.419, -6.02], [-8.027, 5.676, -6.02], [-4.013, 5.676, -6.02], [0.0, 0.0, -6.02], [0.0, 5.676, -6.02], [-8.027, 4.257, -4.013], [-4.013, 4.257, -4.013], [-8.027, 9.932, -4.013], [0.0, 4.257, -4.013], [-6.02, 8.514, -4.013], [-6.02, 2.838, -4.013], [2.007, 2.838, -4.013], [-2.007, 2.838, -4.013], [-6.02, 7.095, -2.007], [-2.007, 7.095, -2.007], [-10.033, 7.095, -2.007], [-2.007, 1.419, -2.007], [-8.027, 5.676, -2.007], [-4.013, 5.676, -2.007], [0.0, 0.0, -2.007], [0.0, 5.676, -2.007], [-8.027, 4.257, 0.0], [-4.013, 4.257, 0.0], [-8.027, 9.932, 0.0], [0.0, 4.257, 0.0], [-6.02, 8.514, 0.0], [-6.02, 2.838, 0.0], [2.007, 2.838, 0.0], [-2.007, 2.838, 0.0], [-6.02, 7.095, 2.007], [-2.007, 7.095, 2.007], [-10.033, 7.095, 2.007], [-2.007, 1.419, 2.007], [-8.027, 5.676, 2.007], [-4.013, 5.676, 2.007], [0.0, 0.0, 2.007], [0.0, 5.676, 2.007], [-8.027, 4.257, 4.013], [-4.013, 4.257, 4.013], [-8.027, 9.932, 4.013], [0.0, 4.257, 4.013], [-6.02, 8.514, 4.013], [-6.02, 2.838, 4.013], [2.007, 2.838, 4.013], [-2.007, 2.838, 4.013], [-6.02, 7.095, 6.02], [-2.007, 7.095, 6.02], [-10.033, 7.095, 6.02], [-2.007, 1.419, 6.02], [-8.027, 5.676, 6.02], [-4.013, 5.676, 6.02], [0.0, 0.0, 6.02], [0.0, 5.676, 6.02], [-8.195, 4.545, 8.179], [-4.038, 4.291, 8.0], [-6.135, 3.087, 7.969], [-10.01, 8.307, 8.143], [0.078, 4.23, 8.087], [-1.997, 2.893, 8.073], [-8.042, 9.733, 8.007], [-5.877, 8.438, 8.042], [-9.406, 6.411, 9.766], [-4.014, 6.151, 9.572], [-5.492, 7.18, 9.326], [-0.015, 5.928, 9.951], [-1.966, 7.45, 9.997], [-1.836, 1.397, 10.032], [-7.808, 11.218, 9.951], [-4.027, 5.726, 11.351], [-7.892, 10.389, 11.578], [-10.644, 7.202, 12.098], [-6.026, 8.219, 12.196], [-5.029, 3.989, 12.166], [-7.884, 5.354, 12.285], [-9.164, 9.316, 12.272], [0.066, 5.286, 12.341], [-2.93, 6.95, 12.325], [-1.912, 2.507, 12.328], [-0.587, 3.694, 12.794], [1.8, 5.02, 12.812], [-9.342, 6.253, 12.991], [-4.278, 7.916, 12.911], [-3.275, 3.524, 12.78], [-6.699, 6.662, 12.947], [-1.637, 8.092, 13.037], [1.04, 1.959, 13.924], [-2.546, 5.994, 13.825], [-4.98, 4.857, 13.851], [0.024, 6.233, 13.863], [-8.582, 8.893, 13.948], [-6.012, 9.143, 13.925], [-1.566, 1.746, 13.914], [-7.604, 4.637, 14.013], [-4.334, 8.715, 14.808], [-3.316, 4.4, 14.739], [-6.301, 5.877, 14.799], [-9.326, 7.22, 14.84], [-0.278, 3.028, 14.811], [1.73, 5.811, 14.799], [-1.316, 7.293, 14.811], [-7.298, 10.122, 14.888], [0.998, 4.254, 15.602], [-5.034, 7.118, 15.596], [-4.043, 2.847, 15.578], [-1.634, 4.056, 15.609], [-10.044, 5.679, 15.672], [-7.639, 6.877, 15.67], [-2.644, 8.308, 15.65], [3.397, 5.477, 15.672], [1.646, 6.716, 16.53], [-3.374, 5.305, 16.489], [-4.384, 9.556, 16.577], [-9.388, 8.126, 16.57], [-0.964, 6.519, 16.59], [-5.968, 5.101, 16.588], [-6.987, 9.362, 16.637], [0.036, 2.29, 16.598], [0.328, 7.773, 17.395], [-4.678, 6.349, 17.399], [-5.684, 10.606, 17.465], [1.341, 3.521, 17.414], [-1.694, 4.936, 17.382], [-2.686, 9.197, 17.419], [-7.7, 7.753, 17.434], [3.334, 6.375, 17.418], [-2.398, 3.347, 18.205], [-3.4, 7.604, 18.229], [-8.41, 6.169, 18.281], [2.633, 4.772, 18.224], [-5.002, 3.15, 18.266], [-5.999, 7.381, 18.283], [-11.025, 5.996, 18.281], [0.002, 4.566, 18.244], [-0.726, 1.565, 19.2], [-1.748, 5.814, 19.165], [-6.767, 4.377, 19.204], [-7.745, 8.627, 19.209], [0.673, 7.034, 19.204], [-4.343, 5.609, 19.22], [-5.36, 9.845, 19.275], [1.682, 2.788, 19.232], [-2.058, 2.62, 20.026], [-3.06, 6.865, 20.042], [-8.086, 5.413, 20.092], [-9.055, 9.712, 20.032], [-0.051, 5.438, 20.005], [-5.066, 4.026, 20.046], [-6.06, 8.234, 20.081], [-11.063, 6.87, 20.052], [-0.753, 3.848, 20.841], [-1.764, 8.108, 20.856], [-6.771, 6.638, 20.894], [-7.73, 10.928, 20.846], [-3.363, 3.692, 20.892], [-4.375, 7.876, 20.963], [-9.368, 6.529, 20.938], [1.654, 5.091, 20.86]]}, "structure_relaxed_in_r2scan": {"lattice_angstrom": [[4.013, 5.676, 0.0], [-12.04, 5.676, 0.0], [6.764, 0.536, 37.451]], "species": ["O", "O", "O", "O", "O", "O", "O", "O", "Ru", "Ru", "Ru", "Ru", "Ru", "Ru", "Ru", "Ru", "O", "O", "O", "O", "O", "O", "O", "O", "O", "O", "O", "O", "O", "O", "O", "O", "Ge", "Ge", "Ge", "Ge", "Ge", "Ge", "Ge", "Ge", "O", "Ge", "Ge", "Ge", "Ge", "Ge", "Ge", "Ge", "Ge", "Ge", "Ge", "Ge", "Ge", "Ge", "Ge", "Ge", "Ge", "Ge", "Ge", "Ge", "Ge", "Ge", "Ge", "Ge", "Ge", "Ge", "Ge", "Ge", "Ge", "Ge", "Ge", "Ge", "Ge", "Ge", "Ge", "Ge", "Ge", "Ge", "Ge", "Ge", "Ge", "Ge", "Ge", "Ge", "Ge", "Ge", "Ge", "Ge", "Ge", "Ge", "Ge", "Ge", "Ge", "Ge", "Ge", "Ge", "Ge", "Ge", "Ge", "Ge", "Ge", "Ge", "Ge", "Ge", "Ge", "Ge", "Ge", "Ge", "Ge", "Ge", "Ge", "Ge", "Ge", "Ge", "Ge", "Ge", "Ge", "Ge", "Ge", "Ge", "Ge", "Ge", "Ge", "O", "Ge", "Ge", "Ge", "Ge", "O", "O", "Ge", "Ge", "Ge", "Ge", "Ge", "Ge", "Ge", "Ge", "O", "O", "O", "O", "O", "O", "O", "O", "O", "O", "O", "O", "O", "O", "O", "Ru", "Ru", "Ru", "Ru", "Ru", "Ru", "Ru", "Ru", "O", "O", "O", "O", "O", "O", "O", "O", "O", "O", "O", "O", "O", "O", "O", "O", "Ru", "Ru", "Ru", "Ru", "Ru", "Ru", "Ru", "Ru", "O", "O", "O", "O", "O", "O", "O", "O", "O", "O", "O", "O", "O", "O", "O", "O", "Ru", "Ru", "Ru", "Ru", "Ru", "Ru", "Ru", "Ru", "O", "O", "O", "O", "O", "O", "O", "O"], "cartesian_positions_angstrom": [[-6.891, 5.822, -15.728], [-1.865, 7.236, -15.673], [-7.908, 10.064, -15.632], [-0.874, 2.889, -15.597], [-4.503, 7.024, -15.642], [-3.47, 2.814, -15.619], [-9.469, 5.629, -15.62], [1.485, 4.099, -15.551], [-8.178, 6.852, -14.855], [-2.151, 4.012, -14.83], [-5.235, 5.441, -14.878], [2.751, 5.324, -14.756], [-0.186, 6.962, -14.793], [-6.186, 9.76, -14.819], [-3.193, 8.245, -14.858], [0.784, 2.519, -14.716], [-6.887, 8.133, -14.022], [-5.879, 3.793, -14.077], [-3.52, 5.064, -13.985], [-0.84, 5.299, -13.94], [1.51, 6.564, -13.845], [-4.474, 9.347, -13.939], [0.054, 0.877, -13.796], [-9.555, 7.788, -13.831], [-5.318, 6.326, -13.033], [-7.84, 6.146, -12.932], [2.879, 4.595, -12.829], [-2.876, 7.471, -12.946], [-10.199, 4.819, -12.834], [-4.293, 2.147, -12.807], [0.687, 3.269, -12.74], [-1.92, 3.476, -12.765], [-3.675, 5.939, -12.424], [-2.576, 1.887, -12.342], [-11.728, 5.522, -12.305], [-0.473, 4.538, -12.345], [-6.65, 7.437, -12.34], [-8.403, 4.575, -12.305], [-5.785, 3.135, -12.243], [-9.547, 8.579, -12.206], [-7.864, 8.553, -11.525], [-9.966, 7.318, -10.031], [-2.13, 1.255, -10.003], [-6.024, 6.948, -10.018], [-0.185, 5.598, -9.989], [0.085, 0.257, -9.928], [-3.848, 5.846, -9.926], [-1.915, 7.339, -9.993], [-8.142, 5.61, -9.914], [-7.982, 9.973, -8.054], [-2.064, 2.798, -8.043], [-6.055, 8.456, -8.059], [-3.993, 4.272, -8.03], [-0.031, 4.172, -8.009], [2.06, 2.902, -7.979], [-8.066, 4.184, -7.964], [-5.994, 2.884, -7.942], [-6.02, 7.095, -6.02], [-2.007, 7.095, -6.02], [-10.033, 7.095, -6.02], [-2.007, 1.419, -6.02], [-8.027, 5.676, -6.02], [-4.013, 5.676, -6.02], [0.0, 0.0, -6.02], [0.0, 5.676, -6.02], [-8.027, 4.257, -4.013], [-4.013, 4.257, -4.013], [-8.027, 9.932, -4.013], [0.0, 4.257, -4.013], [-6.02, 8.514, -4.013], [-6.02, 2.838, -4.013], [2.007, 2.838, -4.013], [-2.007, 2.838, -4.013], [-6.02, 7.095, -2.007], [-2.007, 7.095, -2.007], [-10.033, 7.095, -2.007], [-2.007, 1.419, -2.007], [-8.027, 5.676, -2.007], [-4.013, 5.676, -2.007], [0.0, 0.0, -2.007], [0.0, 5.676, -2.007], [-8.027, 4.257, 0.0], [-4.013, 4.257, 0.0], [-8.027, 9.932, 0.0], [0.0, 4.257, 0.0], [-6.02, 8.514, 0.0], [-6.02, 2.838, 0.0], [2.007, 2.838, 0.0], [-2.007, 2.838, 0.0], [-6.02, 7.095, 2.007], [-2.007, 7.095, 2.007], [-10.033, 7.095, 2.007], [-2.007, 1.419, 2.007], [-8.027, 5.676, 2.007], [-4.013, 5.676, 2.007], [0.0, 0.0, 2.007], [0.0, 5.676, 2.007], [-8.027, 4.257, 4.013], [-4.013, 4.257, 4.013], [-8.027, 9.932, 4.013], [0.0, 4.257, 4.013], [-6.02, 8.514, 4.013], [-6.02, 2.838, 4.013], [2.007, 2.838, 4.013], [-2.007, 2.838, 4.013], [-6.02, 7.095, 6.02], [-2.007, 7.095, 6.02], [-10.033, 7.095, 6.02], [-2.007, 1.419, 6.02], [-8.027, 5.676, 6.02], [-4.013, 5.676, 6.02], [0.0, 0.0, 6.02], [0.0, 5.676, 6.02], [-8.18, 4.527, 8.162], [-4.03, 4.277, 7.986], [-6.123, 3.092, 7.941], [-10.013, 8.268, 8.142], [0.093, 4.199, 8.061], [-1.984, 2.891, 8.05], [-8.054, 9.708, 8.016], [-5.872, 8.434, 8.024], [-9.346, 6.358, 9.748], [-4.017, 6.136, 9.542], [-5.489, 7.159, 9.284], [-0.003, 5.912, 9.897], [-1.974, 7.4, 9.926], [-1.795, 1.374, 10.001], [-7.751, 11.209, 9.94], [-4.037, 5.756, 11.328], [-7.858, 10.451, 11.609], [-10.63, 7.247, 12.096], [-5.996, 8.266, 12.138], [-5.03, 4.01, 12.118], [-7.872, 5.404, 12.227], [-9.137, 9.348, 12.246], [0.095, 5.294, 12.3], [-2.92, 6.984, 12.264], [-1.899, 2.526, 12.287], [-0.572, 3.712, 12.779], [1.822, 5.044, 12.804], [-9.313, 6.295, 12.978], [-4.263, 7.963, 12.857], [-3.26, 3.554, 12.737], [-6.676, 6.701, 12.881], [-1.619, 8.112, 13.001], [1.041, 1.974, 13.925], [-2.555, 6.038, 13.805], [-4.99, 4.858, 13.814], [0.025, 6.253, 13.828], [-8.593, 8.9, 13.951], [-6.008, 9.176, 13.863], [-1.565, 1.773, 13.898], [-7.597, 4.676, 13.982], [-4.314, 8.749, 14.751], [-3.314, 4.418, 14.688], [-6.296, 5.924, 14.75], [-9.32, 7.227, 14.819], [-0.283, 3.055, 14.773], [1.728, 5.833, 14.76], [-1.323, 7.329, 14.766], [-7.306, 10.137, 14.858], [1.0, 4.28, 15.564], [-5.022, 7.166, 15.538], [-4.04, 2.879, 15.536], [-1.629, 4.088, 15.571], [-10.049, 5.695, 15.64], [-7.626, 6.897, 15.646], [-2.627, 8.358, 15.615], [3.394, 5.5, 15.641], [1.641, 6.75, 16.505], [-3.371, 5.34, 16.445], [-4.378, 9.593, 16.533], [-9.383, 8.144, 16.552], [-0.967, 6.549, 16.558], [-5.951, 5.144, 16.55], [-6.993, 9.366, 16.619], [0.035, 2.314, 16.573], [0.316, 7.81, 17.364], [-4.668, 6.393, 17.361], [-5.704, 10.608, 17.443], [1.341, 3.547, 17.38], [-1.698, 4.966, 17.34], [-2.678, 9.25, 17.376], [-7.704, 7.748, 17.421], [3.33, 6.399, 17.388], [-2.404, 3.382, 18.164], [-3.4, 7.658, 18.186], [-8.434, 6.178, 18.255], [2.634, 4.794, 18.186], [-5.001, 3.192, 18.241], [-6.005, 7.38, 18.273], [-11.031, 6.017, 18.259], [-0.001, 4.588, 18.207], [-0.75, 1.591, 19.172], [-1.764, 5.851, 19.122], [-6.78, 4.432, 19.167], [-7.768, 8.629, 19.198], [0.646, 7.069, 19.184], [-4.344, 5.645, 19.193], [-5.388, 9.836, 19.271], [1.665, 2.81, 19.215], [-2.079, 2.648, 19.999], [-3.063, 6.909, 20.005], [-8.121, 5.407, 20.084], [-9.067, 9.727, 20.011], [-0.071, 5.469, 19.97], [-5.08, 4.083, 20.022], [-6.089, 8.226, 20.078], [-11.084, 6.9, 20.03], [-0.776, 3.884, 20.798], [-1.789, 8.164, 20.821], [-6.819, 6.645, 20.888], [-7.755, 10.952, 20.822], [-3.385, 3.731, 20.873], [-4.405, 7.874, 20.948], [-9.4, 6.538, 20.924], [1.629, 5.112, 20.822]]}}], "notes_on_the_results": {"notes": ["at electron barriers under 0.28 eV the Fermi level is inside r²SCAN's own conduction band, whose electrons may hold the barrier up", "at hole barriers under 0.02 eV the Fermi level is inside r²SCAN's own valence band, whose holes may hold the barrier up", "in all of its cells the two crystals have mixed, so the interface isn't abrupt: the barrier there is that of the mixed layer found, and not of the contact's own crystal and face, and the interface energy includes the heat of that reaction, as far as this thin cell and short search let it go", "the search could add or remove atoms at the chemical potentials given, as if from a reservoir, and the interface energy includes what that gained; had the two crystals been their only source, with pure elements left over, the same cells would give −0.40 J/m², or less if those elements reacted in turn"]}, "run_times": ["structure search with the learned potential PET-MAD, 2 runs (124 to 217 atoms): 702 to 705 s each on 16 vCPUs (AMD EPYC, Intel Xeon).", "r²SCAN relaxation in our DFT code, 2 runs (124 to 217 atoms): 112 to 657 s each on 16 vCPUs (AMD EPYC).", "r²SCAN single point in our DFT code (124 atoms): 1,264 s on 16 vCPUs (Intel Xeon).", "r²SCAN single point in our DFT code (217 atoms): 186 s on 60 vCPUs (AMD EPYC)."]}